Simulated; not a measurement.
{"formula": "LiMn2SnO6", "space_group": "P1", "property": "magnetic ground state among collinear orders", "method": {"name": "r²SCAN+U (U = 1.7 eV on Mn)", "program": "dft", "known_error": "On oxides and halides with a U in our tests, it told rightly whether a magnet has a net moment or is an antiferromagnet in 158 of 184, missed measured ordered moments by 0.3 μB on average, and gave an order to 10 of 11 that really have none. Its competing phases and elements may have used any of our builds. Put on one zero, their energies agreed within 0.13 meV per atom in nine of ten, but about one magnetic run in fifty ended in another state."}, "notes": ["The moments are spins alone, and a site's is that within a sphere whose radius is about 0.4 of its atom's shortest bond.", "A label such as Mn1 counts that element's sites, in the structure's order.", "The values with spin–orbit coupling rest on a further run, with no atom moved and the spins started along c. All the others leave it out.", "In our tests on oxides, the gap in r²SCAN with a U missed measured ones by 0.5 eV on average, and was about as often too wide as too narrow."], "caution": "Some of these results are doubtful; see the notes after them.", "values": {"magnetic_order": "ferromagnetic", "kind_of_order_is_decided_in_this_method": true, "net_moment_μB_per_formula_unit": 7.0, "magnetisation_T": 0.79, "site_moments_μB": {"Mn1": 2.73, "Mn2": 3.33, "O1": 0.03, "O3": -0.03, "O4": -0.03, "O5": -0.04, "O6": -0.06}, "with_spin_orbit": {"sizes_of_spin_moments_μB": {"Mn": {"from": 2.73, "to": 3.33}}, "net_spin_moment_μB_per_formula_unit": 7.0}, "without_it_on_the_same_k_points": {"sizes_of_spin_moments_μB": {"Mn": {"from": 2.73, "to": 3.33}}, "net_spin_moment_μB_per_formula_unit": 7.0}, "list_of_orders": [{"order": "parallel spins", "energy_meV_per_magnetic_atom": 0}, {"order": "spins opposed in none of the Mn1–Mn2 pairs at 3.64 Å, none at 3.69 Å, all at 3.82 Å and all at 3.97 Å", "energy_meV_per_magnetic_atom": 16.4}, {"order": "spins opposed in 1/3 of the Mn1–Mn2 pairs at 3.64 Å, all at 3.69 Å, all at 3.82 Å and none at 3.97 Å", "energy_meV_per_magnetic_atom": 16.4}, {"order": "spins opposed in 1/3 of the Mn1–Mn2 pairs at 3.64 Å, all at 3.69 Å, none at 3.82 Å and none at 3.97 Å", "energy_meV_per_magnetic_atom": 17.9}, {"order": "spins opposed in 1/3 of the Mn1–Mn2 pairs at 3.64 Å, all at 3.69 Å, none at 3.82 Å and all at 3.97 Å", "energy_meV_per_magnetic_atom": 25}]}, "structure": {"cell": {"a": 5.007, "b": 5.11, "c": 5.308, "alpha": 63.53, "beta": 89.67, "gamma": 61.4}, "sites": [["Li", "1a", 0, 0, 0], ["Mn", "1a", 0.214, 0.5643, 0.6328], ["Mn", "1a", 0.7266, 0.5464, 0.1449], ["Sn", "1a", 0.5128, 0.9713, 0.5292], ["O", "1a", 0.1144, 0.0374, 0.3626], ["O", "1a", 0.3202, 0.11, 0.8312], ["O", "1a", 0.4495, 0.446, 0.3611], ["O", "1a", 0.5753, 0.4864, 0.844], ["O", "1a", 0.8365, 0.7229, 0.3559], ["O", "1a", 0.9357, 0.722, 0.8474]], "relaxed_in": "r²SCAN+U (U = 1.7 eV on Mn)", "starting_structure": "a calculated one from the Alexandria database"}, "ground_state": {"method": "r²SCAN+U", "program": "dft", "energy_above_hull_meV_per_atom": 106}, "notes_on_the_results": {"notes": ["By their coarse meshes of k-points, the list's energies can be several meV off.", "The pairs that O bridges at over 140° are Mn–O–Mn at 3.69 Å (144°) and 3.97 Å (144°).", "This is the lowest state found from 16 collinear starts. The list's distances and energies, per Mn, are from rougher runs with fewer k-points, on the structure relaxed from parallel spins. With the two compared states relaxed and with the full k-points, the best other state lies 9.9 meV per Mn higher. The gap depends on the magnetic order: on the k-points of the final runs in r²SCAN+U, an order with opposed spins at +9.9 meV per Mn has a gap of about 0.6 eV, where the given order has none. The list leaves out further states, from +18.2 up.", "The electrons with a U may settle in several states, and this is the lowest that a search found in this cell."]}}